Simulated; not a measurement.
{"formula": "Nb2FeNiSn2", "space_group": "I-42d", "property": "refractive index and optical absorption", "method": {"name": "r²SCAN by independent particles, moved to HSE06's gap, without excitons, local fields, phonons or spin–orbit coupling", "program": "dft", "known_error": "In our tests on 54 crystals with direct gaps over 1.2 eV, it missed the refractive index measured below the gap by 3% on average, while Abbe numbers were about a quarter too high, and absorption near the edge was often only half the measured."}, "notes": ["The onsets share the error of HSE06's gap. In our tests on eight compounds of Cr, Fe, Co or Ni without moments, HSE06's gap was always wider than the measured one, by 0.5 to 2.3 eV, about as much as it lay above plain r²SCAN's.", "Coordinates of k are in the reciprocal axes of the conventional cell.", "The remaining notes are on the crystal's structure and ground state.", "In an intermetallic compound, boride, carbide or silicide of a transition metal, the gap in r²SCAN can be too wide as well as too narrow."], "values": {"refractive_index_at_long_wavelengths": 4.78, "electronic_permittivity": 22.8, "refractive_index_at_589_nm": 6.02, "refractive_index_at_589_nm_by_polarisation": {"across c": 5.69, "along c": 6.66}, "birefringence_at_long_wavelengths": 0.043, "birefringence_at_589_nm": 0.97, "abbe_number": null, "onset_of_direct_absorption_at_1_per_μm_eV": 1.42, "onset_above_band_gap_eV": 0.76, "onset_of_direct_absorption_at_10_per_μm_eV": 1.62, "direct_absorption_at_589_nm_per_μm": 68, "efficiency_of_an_ideal_solar_cell_0.5_μm_thick_by_direct_absorption_percent": 11.0}, "structure": {"cell": {"a": 5.955, "c": 11.897}, "sites": [["Nb", "8d", 0.2378, 0.25, 0.125], ["Fe", "4a", 0, 0, 0], ["Ni", "4b", 0, 0, 0.5], ["Sn", "8d", 0.745, 0.25, 0.125]], "relaxed_in": "r²SCAN", "starting_structure": "a calculated one from the Open Quantum Materials Database"}, "ground_state": {"method": "r²SCAN", "program": "dft", "energy_above_hull_meV_per_atom": 0, "magnetic_order": "none"}, "notes_on_the_results": {"notes": ["Every transition is moved up by 0.23 eV, which makes the least direct gap 1.21 eV, as in HSE06. The band gap in HSE06 is 0.66 eV, and without phonons nothing is absorbed between the two.", "The transition across r²SCAN's least direct gap, at a point near k = (0, 0, 0.28), is forbidden or nearly so: its Kane energy 2|p|²/m is under 0.01 eV. The first transition at that point whose mean Kane energy is 1 eV or more lies 0.71 eV higher.", "The polarisations' onsets lie close together: their spread, from where one reaches 1 per μm to where all do, is 0.02 eV.", "Up to 8 eV, the mean ε₂, smoothed, has a peak of 36 at 2.5 eV.", "Light of 589 nm lies above the direct gap, so the index there is the real part of a complex one, which we haven't tested and which can change fast with the wavelength. The mean index doesn't rise from 656 nm to 486, where it is 6.83 and 4.58, so it has no Abbe number.", "Sunlight (AM1.5G) offers 61.1 mA/cm² above the band gap of 0.66 eV, of which a film 500 nm thick on a mirror, with no reflection at its front, absorbs 32.8 by direct transitions. With only the radiative loss of a perfect absorber with that gap, a film's efficiency would be 11.0%. With so indirect a gap a real film also absorbs with a phonon's help, as silicon does, and could be far more efficient."]}, "run_times": {"this_property": ["HSE06 single point with band energies (12 atoms, 75 k-points, bands at 8 k-points): 58 s on 16 vCPUs (AMD EPYC).", "r²SCAN single point with independent-particle optics, 2 runs (12 atoms, 147 k-points): 57 s (1 k-point for the optics, 57 empty bands) and 18 min (83 empty bands) on 4 vCPUs (AMD EPYC).", "Together these used 90 vCPU-minutes."]}}